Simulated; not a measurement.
{"formula": "K3Mn2I2Cl5", "space_group": "I4/mmm", "property": "effective masses", "method": {"name": "r²SCAN+U+rVV10 without spin–orbit coupling or phonons, as the bare bands' conductivity masses, averaged over each edge's carriers at 300 K", "program": "The DFT code and BoltzTraP2 26.3.1"}, "notes": ["A carrier's mass is the harmonic mean over directions.", "The distance to the next band is the least at one k-point, among the states within 0.1 eV of the edge.", "The masses are averaged over magnetic domains.", "Spin–orbit coupling on its heavy atoms can change the masses markedly.", "The moments are held in their order, which a real crystal may have lost at 300 K. Another order, even of nearly the same energy, can halve or double a heavy mass.", "Values are capped at 50 mₑ. A heavier mass is only rough, and the interpolation's noise can make it far too light.", "These masses can depend strongly on the U, and with the same U two codes differed by a quarter in one of our tests. Real carriers in such a crystal may hop as small polarons, which are left out.", "The remaining notes are on the crystal's structure and ground state.", "In our tests on five chlorides and bromides, the gap in r²SCAN with a U was up to 1.5 eV too narrow.", "With spin–orbit coupling a gap in r²SCAN+U+rVV10 is usually too narrow, so it needn't be nearer the real one than the gap without.", "r²SCAN+U+rVV10 can choose the wrong magnetic order, or give one to a crystal that really has none."], "caution": "Some of these results are doubtful; see the notes after them.", "structure": {"cell": {"a": 5.034, "c": 27.229}, "sites": [["K", "2a", 0, 0, 0], ["K", "4e", 0, 0, 0.1701], ["Mn", "4e", 0, 0, 0.4068], ["I", "4e", 0, 0, 0.3018], ["Cl", "2b", 0, 0, 0.5], ["Cl", "8g", 0, 0.5, 0.0889]], "relaxed_in": "r²SCAN+U+rVV10 (U = 1.7 eV on Mn)", "starting_structure": "a calculated one from the Alexandria database"}, "values": {"electron_mass_mₑ": 2.0, "electron_masses_by_direction_mₑ": {"in the ab plane": 1.3, "along c": "over 50"}, "electron_density_of_states_mass_mₑ": 4.7, "effective_density_of_conduction_states_at_300_K_per_cm3": 2.5e+20, "distance_to_the_next_conduction_band_of_its_spin_eV": 0.0, "hole_mass_mₑ": 3.4, "hole_masses_by_direction_mₑ": {"in the ab plane": 4.3, "along c": 2.3}, "hole_density_of_states_mass_mₑ": 4.5, "effective_density_of_valence_states_at_300_K_per_cm3": 2.4e+20, "distance_to_the_next_valence_band_of_its_spin_eV": 0.0}, "ground_state": {"method": "r²SCAN+U+rVV10", "program": "dft", "energy_above_hull_meV_per_atom": 2, "magnetic_order": "antiferromagnetic"}, "notes_on_the_results": {"notes": ["Electrons: 1.32 mₑ in the ab plane and 50 along c, with a harmonic mean of 1.96. Their density-of-states mass, with all bands and valleys, is 4.66 mₑ. Two bands of one spin meet at the edge, to within 5 meV.", "The magnetic cell is twice as large as the crystal's primitive cell. That folds the bands, so the next band can be the same one, brought from another wavevector."], "on_the_method": {"known_error": "We have no test on magnets or on bands as narrow as its holes', whose masses depend strongly on the functional and the U, and whose real carriers often hop as small polarons."}}, "run_times": {"this_property": ["r²SCAN+U+rVV10 single point with band energies, 7 runs (24 atoms, 64 k-points, spin-polarised): from 16 s (bands at 22 k-points) to 5.4 min (bands at 320 k-points) on 16 vCPUs, summing to 12 min.", "BoltzTraP2, band interpolation and Boltzmann transport (24 atoms, 28 bands, 369 irreducible k-points): 11 s on 4 vCPUs (Intel Xeon).", "Together these used 3.2 vCPU-hours."]}}